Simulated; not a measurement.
{"series": "Sb adatoms at steps of Mg", "what_changes": "the step", "about": "These values are gathered from the members' own records, and the series may have further members that aren't given here. A pair of members is compared in the methods that have both. The methods disagree on it if two put it in opposite orders, each by more than any stated margin, and it's otherwise too close to tell if one is within that margin. Signs are counted likewise. A percentage is null where the mean size is within the margin. Agreement between methods doesn't show that they're right.", "quantities": [{"quantity": "barrier for hopping along the step's foot, in eV", "methods_and_checks": ["Plane-wave PAW in the DFT code. Sites and paths were searched on a learned potential that was corrected to each member's first method, and were converged in every semilocal one, while any hybrid's values are single points. The steps lie only four to six rows apart, and wider terraces weren't tried. That, the slab's thinness and its k-mesh can each move a small value by a large part of itself. A barrier for hopping is the highest saddle on the lowest route that was found from the adatom's lowest site to a copy of it, less that site's energy. Against 5 measured barriers along steps, r²SCAN+rVV10's median error is 35% (0.27 eV), and against 10 measured Ehrlich–Schwoebel barriers it is 0.15 eV (120% of their mean size), with 0.68 eV the worst. PBEsol's are 39% and 136%, and RPBE's 30% and 98%. Always guessing the median measured value would err by 18% and 0.05 eV (44%), so both miss our marks. It was noticed afterwards that one measured descent probably counts from a trap at the step's brink. Counted so, r²SCAN+rVV10's median error falls to 0.10 eV (85%), which still misses. Real steps have kinks, at which descent can be easier."], "members": [{"member": "a B step (with a triangular microfacet) of Mg(0001)", "r²SCAN+rVV10": 0.525, "PBEsol": 0.465, "RPBE": 0.437}, {"member": "an A step (with a square microfacet) of Mg(0001)", "r²SCAN+rVV10": 0.638, "PBEsol": 0.548, "RPBE": 0.525}], "agreement": {"margin": 0.02, "all methods": {"on_each_member's_sign": {"agree": 2, "disagree": 0}, "on_each_pair's_order": {"agree": 1, "disagree": 0}}, "PBEsol against r²SCAN+rVV10": {"on_each_member's_sign": {"agree": 2, "disagree": 0}, "on_each_pair's_order": {"agree": 1, "disagree": 0}, "mean_difference": -0.075, "mean_absolute_difference_as_percent_of_the_mean_size": 12.9, "mean_absolute_difference_in_changes_between_members_as_percent_of_their_mean_size": 26.5}, "RPBE against r²SCAN+rVV10": {"on_each_member's_sign": {"agree": 2, "disagree": 0}, "on_each_pair's_order": {"agree": 1, "disagree": 0}, "mean_difference": -0.101, "mean_absolute_difference_as_percent_of_the_mean_size": 17.3, "mean_absolute_difference_in_changes_between_members_as_percent_of_their_mean_size": 22.1}}}, {"quantity": "Ehrlich–Schwoebel barrier, by a hop, in eV", "methods_and_checks": ["Plane-wave PAW in the DFT code. Sites and paths were searched on a learned potential that was corrected to each member's first method, and were converged in every semilocal one, while any hybrid's values are single points. The steps lie only four to six rows apart, and wider terraces weren't tried. That, the slab's thinness and its k-mesh can each move a small value by a large part of itself. An Ehrlich–Schwoebel barrier is the descent's saddle less that of the terrace's hop. Against 5 measured barriers along steps, r²SCAN+rVV10's median error is 35% (0.27 eV), and against 10 measured Ehrlich–Schwoebel barriers it is 0.15 eV (120% of their mean size), with 0.68 eV the worst. PBEsol's are 39% and 136%, and RPBE's 30% and 98%. Always guessing the median measured value would err by 18% and 0.05 eV (44%), so both miss our marks. It was noticed afterwards that one measured descent probably counts from a trap at the step's brink. Counted so, r²SCAN+rVV10's median error falls to 0.10 eV (85%), which still misses. Real steps have kinks, at which descent can be easier."], "members": [{"member": "a B step (with a triangular microfacet) of Mg(0001)", "r²SCAN+rVV10": 0.566, "PBEsol": 0.556, "RPBE": 0.463}, {"member": "an A step (with a square microfacet) of Mg(0001)", "r²SCAN+rVV10": 0.475, "PBEsol": 0.49, "RPBE": 0.387}], "agreement": {"margin": 0.02, "all methods": {"on_each_member's_sign": {"agree": 2, "disagree": 0}, "on_each_pair's_order": {"agree": 1, "disagree": 0}}, "PBEsol against r²SCAN+rVV10": {"on_each_member's_sign": {"agree": 2, "disagree": 0}, "on_each_pair's_order": {"agree": 1, "disagree": 0}, "mean_difference": 0.0025, "mean_absolute_difference_as_percent_of_the_mean_size": 2.4, "mean_absolute_difference_in_changes_between_members_as_percent_of_their_mean_size": 27.5}, "RPBE against r²SCAN+rVV10": {"on_each_member's_sign": {"agree": 2, "disagree": 0}, "on_each_pair's_order": {"agree": 1, "disagree": 0}, "mean_difference": -0.0955, "mean_absolute_difference_as_percent_of_the_mean_size": 18.3, "mean_absolute_difference_in_changes_between_members_as_percent_of_their_mean_size": 16.5}}}, {"quantity": "Ehrlich–Schwoebel barrier, by exchange, in eV", "methods_and_checks": ["Plane-wave PAW in the DFT code. Sites and paths were searched on a learned potential that was corrected to each member's first method, and were converged in every semilocal one, while any hybrid's values are single points. The steps lie only four to six rows apart, and wider terraces weren't tried. That, the slab's thinness and its k-mesh can each move a small value by a large part of itself. An Ehrlich–Schwoebel barrier is the descent's saddle less that of the terrace's hop. Against 5 measured barriers along steps, r²SCAN+rVV10's median error is 35% (0.27 eV), and against 10 measured Ehrlich–Schwoebel barriers it is 0.15 eV (120% of their mean size), with 0.68 eV the worst. PBEsol's are 39% and 136%, and RPBE's 30% and 98%. Always guessing the median measured value would err by 18% and 0.05 eV (44%), so both miss our marks. It was noticed afterwards that one measured descent probably counts from a trap at the step's brink. Counted so, r²SCAN+rVV10's median error falls to 0.10 eV (85%), which still misses. Real steps have kinks, at which descent can be easier."], "members": [{"member": "a B step (with a triangular microfacet) of Mg(0001)", "r²SCAN+rVV10": -0.288, "PBEsol": -0.297, "RPBE": -0.147}, {"member": "an A step (with a square microfacet) of Mg(0001)", "r²SCAN+rVV10": -0.208, "PBEsol": -0.204, "RPBE": -0.119}], "agreement": {"margin": 0.02, "all methods": {"on_each_member's_sign": {"agree": 2, "disagree": 0}, "on_each_pair's_order": {"agree": 1, "disagree": 0}}, "PBEsol against r²SCAN+rVV10": {"on_each_member's_sign": {"agree": 2, "disagree": 0}, "on_each_pair's_order": {"agree": 1, "disagree": 0}, "mean_difference": -0.0025, "mean_absolute_difference_as_percent_of_the_mean_size": 2.6, "mean_absolute_difference_in_changes_between_members_as_percent_of_their_mean_size": 16.3}, "RPBE against r²SCAN+rVV10": {"on_each_member's_sign": {"agree": 2, "disagree": 0}, "on_each_pair's_order": {"agree": 1, "disagree": 0}, "mean_difference": 0.115, "mean_absolute_difference_as_percent_of_the_mean_size": 46.4, "mean_absolute_difference_in_changes_between_members_as_percent_of_their_mean_size": 65.0}}}, {"quantity": "energy at the step's foot, from the terrace, in eV", "methods_and_checks": ["Plane-wave PAW in the DFT code. Sites and paths were searched on a learned potential that was corrected to each member's first method, and were converged in every semilocal one, while any hybrid's values are single points. The steps lie only four to six rows apart, and wider terraces weren't tried. That, the slab's thinness and its k-mesh can each move a small value by a large part of itself. It is negative where the step's foot binds the adatom more strongly than the terrace does. It wasn't checked against measurements."], "members": [{"member": "a B step (with a triangular microfacet) of Mg(0001)", "r²SCAN+rVV10": -0.836, "PBEsol": -0.77, "RPBE": -0.659}, {"member": "an A step (with a square microfacet) of Mg(0001)", "r²SCAN+rVV10": -0.886, "PBEsol": -0.806, "RPBE": -0.695}], "agreement": {"margin": 0.02, "all methods": {"on_each_member's_sign": {"agree": 2, "disagree": 0}, "on_each_pair's_order": {"agree": 1, "disagree": 0}}, "PBEsol against r²SCAN+rVV10": {"on_each_member's_sign": {"agree": 2, "disagree": 0}, "on_each_pair's_order": {"agree": 1, "disagree": 0}, "mean_difference": 0.073, "mean_absolute_difference_as_percent_of_the_mean_size": 8.5, "mean_absolute_difference_in_changes_between_members_as_percent_of_their_mean_size": 28.0}, "RPBE against r²SCAN+rVV10": {"on_each_member's_sign": {"agree": 2, "disagree": 0}, "on_each_pair's_order": {"agree": 1, "disagree": 0}, "mean_difference": 0.184, "mean_absolute_difference_as_percent_of_the_mean_size": 21.4, "mean_absolute_difference_in_changes_between_members_as_percent_of_their_mean_size": 28.0}}}, {"quantity": "adsorption energy at the step's foot, in eV", "methods_and_checks": ["Plane-wave PAW in the DFT code. Sites and paths were searched on a learned potential that was corrected to each member's first method, and were converged in every semilocal one, while any hybrid's values are single points. The steps lie only four to six rows apart, and wider terraces weren't tried. That, the slab's thinness and its k-mesh can each move a small value by a large part of itself. An adsorption energy is from the clean slab and the free atom, and is negative where the atom binds. Against 26 measured adsorption energies of metal atoms, nearly all on metals, r²SCAN+rVV10's median error is 26% (0.53 eV; always guessing the measured median gives 15%), and it binds too strongly in 21. That misses our mark of 10%."], "members": [{"member": "a B step (with a triangular microfacet) of Mg(0001)", "r²SCAN+rVV10": -3.93, "PBEsol": -4.117, "RPBE": -3.328}, {"member": "an A step (with a square microfacet) of Mg(0001)", "r²SCAN+rVV10": -4.069, "PBEsol": -4.218, "RPBE": -3.432}], "agreement": {"margin": 0.02, "all methods": {"on_each_member's_sign": {"agree": 2, "disagree": 0}, "on_each_pair's_order": {"agree": 1, "disagree": 0}}, "PBEsol against r²SCAN+rVV10": {"on_each_member's_sign": {"agree": 2, "disagree": 0}, "on_each_pair's_order": {"agree": 1, "disagree": 0}, "mean_difference": -0.168, "mean_absolute_difference_as_percent_of_the_mean_size": 4.2, "mean_absolute_difference_in_changes_between_members_as_percent_of_their_mean_size": 27.3}, "RPBE against r²SCAN+rVV10": {"on_each_member's_sign": {"agree": 2, "disagree": 0}, "on_each_pair's_order": {"agree": 1, "disagree": 0}, "mean_difference": 0.62, "mean_absolute_difference_as_percent_of_the_mean_size": 15.5, "mean_absolute_difference_in_changes_between_members_as_percent_of_their_mean_size": 25.2}}}]}